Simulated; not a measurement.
{"formula": "Y4Al2O9", "space_group": "P2_1/c", "property": "surface energy and band edges", "of": {"face": "(0 1 1)", "termination": "O, with O at 0.23 Å and Al at 0.43 Å beneath it as cut"}, "method": {"name": "r²SCAN on a slab, with HSE06 for the band edges that are marked so", "program": "dft", "known_error": "In our tests on ten faces, ionisation energies were on average 0.4 eV off in HSE06 and 0.8 in r²SCAN, and up to 1.1 and 1.7 too low (MgO), and seven faces' affinities 0.3 and 0.4 eV off on average, and up to 0.9 and 1.2; the surface energy is untested."}, "notes": ["The band edges are the crystal's own, and leave out the face's states in the gap.", "The cut isn't flat, but goes round some atoms.", "The cut breaks 7.3 Y–O (2.28 to 2.37 Å) and 3.7 Al–O (1.74 Å) bonds per nm², for the two new faces together.", "The slab is bare and stoichiometric. A learned potential (PET-OMat) chose its cut and starting positions, from which r²SCAN relaxed it, with its middle held. A reconstruction may have been missed.", "The remaining notes are on the crystal's structure and ground state.", "The gap in r²SCAN is typically 20 to 30% too narrow, by our tests."], "values": {"surface_energy_J_per_m2": 1.36, "ionisation_energy_eV": 6.52, "electron_affinity_eV": 1.38, "ionisation_energy_hse06_eV": 7.23, "electron_affinity_hse06_eV": 1.11, "gap_at_face_eV": 3.23, "filled_surface_states_above_valence_top_eV": 1.0, "empty_surface_states_below_conduction_bottom_eV": 0.91, "tensile_surface_stress_averaged_over_directions_N_per_m": 1.2, "outer_atoms_move_out_from_slab_middle_A": {"O": -0.17}}, "structure": {"cell": {"a": 7.347, "b": 10.415, "c": 11.135, "beta": 108.35}, "sites": [["Y", "4e", 0.0852, 0.117, 0.4117], ["Y", "4e", 0.2321, 0.6118, 0.7131], ["Y", "4e", 0.2764, 0.0941, 0.8051], ["Y", "4e", 0.4092, 0.6326, 0.0587], ["Al", "4e", 0.0883, 0.6801, 0.3842], ["Al", "4e", 0.4551, 0.1748, 0.1243], ["O", "4e", 0.0258, 0.5244, 0.3293], ["O", "4e", 0.0332, 0.2286, 0.7477], ["O", "4e", 0.1134, 0.7366, 0.5366], ["O", "4e", 0.1891, 0.0033, 0.6064], ["O", "4e", 0.3185, 0.7228, 0.3824], ["O", "4e", 0.3218, 0.2366, 0.9779], ["O", "4e", 0.3334, 0.0002, 0.3911], ["O", "4e", 0.4329, 0.0104, 0.1414], ["O", "4e", 0.4759, 0.2418, 0.7659]], "relaxed_in": "r²SCAN", "starting_structure": "a calculated one from the Materials Project", "slab": {"atoms": 180, "thickness_A": 22.3, "surface_cell": {"a": 7.35, "b": 15.25, "gamma": 76.7}}}, "ground_state": {"method": "r²SCAN", "program": "dft", "energy_above_hull_meV_per_atom": 22, "magnetic_order": "none"}, "run_times": {"this_property": ["The learned potential PET-OMat, first guess at the structure, which DFT may not use (60 atoms): 20 s on 4 vCPUs (AMD EPYC).", "The learned potential PET-OMat, screening and relaxations of candidate slabs, 5 runs: from 7 s (at most 128 atoms) to 16 min (at most 128 atoms, 8 faces) on 16 vCPUs, summing to 37 min.", "r²SCAN relaxation in a fixed cell, 6 runs (cell with vacuum): from 88 s (120 atoms, 4 k-points, 6 steps) to 4.0 min (300 atoms, 2 k-points, 7 steps) on 16 vCPUs (AMD EPYC), summing to 15 min.", "r²SCAN single point, 12 runs: from 17 s (60 atoms, 24 k-points) to 2.0 min (180 atoms, 6 k-points, cell with vacuum) on 16 vCPUs (AMD EPYC), summing to 11 min.", "r²SCAN single point with band energies, 4 runs: from 13 s (60 atoms, 12 k-points, bands at 1 k-point) to 6.5 min (300 atoms, 2 k-points, bands at 10 k-points, cell with vacuum) on 16 vCPUs (AMD EPYC), summing to 13 min.", "r²SCAN single point with band energies (60 atoms, 6 k-points, bands at 1 k-point): 26 s on 4 vCPUs (AMD EPYC).", "HSE06 single point with band energies (60 atoms, 6 k-points, bands at 1 k-point): 36 s on 32 vCPUs (AMD EPYC).", "HSE06 single point, 2 runs (120 atoms, 2 k-points, cell with vacuum): 20 to 79 min each on 32 vCPUs (AMD EPYC).", "HSE06 single point, out of memory (180 atoms, 2 k-points, cell with vacuum): 86 s on 16 vCPUs (AMD EPYC).", "Together these used 73 vCPU-hours.", "These runs were for 3 cuts of its faces together."]}}